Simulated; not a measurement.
{"formula": "GaS", "space_group": "P6_3/mmc", "property": "thermal expansion", "method": {"name": "the quasi-harmonic approximation to first order (Grüneisen's relation), by finite displacements in r²SCAN+rVV10", "program": "The DFT code for the forces and stresses, with our own scripts for the phonons and their sums", "known_error": "In our test of r²SCAN+rVV10 on four simple layered crystals, none of them a halide, a metal or a magnet, the mean coefficient was up to 15% from the measured one, and an axis's up to a third."}, "notes": ["The modes and the stiffness are kept as at 0 K, so above 300 K a real crystal's coefficient usually rises further than these do.", "The full quasi-harmonic approximation, which lets the crystal soften as it swells, tends to overshoot in insulators. Here the full approximation takes each frequency as a straight line in the strain. In our test on seven cubic crystals, a fifth to a third of its rise over the first-order value came from that simplification.", "The listed modes are at the volume of 0 K, and their Grüneisen parameters are for pressure from all sides. A single mode's is less sure than a group's, above all at a low frequency.", "Left out are defects, melting and other changes of phase, and any anharmonicity beyond the modes' shift with strain.", "A mean coefficient is over the directions, and at one temperature unless a range is named. The bulk moduli are Reuss's bound. Those at 0 and 300 K are the static lattice's at those temperatures' volumes, so they have only the softening that comes from swelling. The modes are grouped by frequency, and their Grüneisen parameters are weighted by heat capacity. Those, the thermal pressures and any compliances are at the volume of 0 K with zero-point motion, and the mean coefficient is the thermal pressure over three times the modulus there.", "Wavevectors q are in the reciprocal axes of the conventional cell.", "The remaining notes are on the crystal's structure and ground state.", "The gap in r²SCAN+rVV10 is typically 20 to 30% too narrow, by our tests."], "structure": {"cell": {"a": 3.581, "c": 15.507}, "sites": [["Ga", "4e", 0, 0, 0.1714], ["S", "4f", "1/3", "2/3", 0.1024]], "relaxed_in": "r²SCAN+rVV10", "starting_structure": "a calculated one from the Materials Project"}, "values": {"mean_linear_expansion_at_300_K_1e-6_per_K": 9.3, "expansion_by_axis_at_300_K_1e-6_per_K": {"a": 7.5, "b": 7.5, "c": 12.9}, "thermal_pressure_by_axis_at_300_K_MPa_per_K": {"a": 1.3, "b": 1.3, "c": 0.55}, "compliances_at_0_K_per_TPa": {"S11 + S12": 6.71, "S13": -2.33, "S33": 34.6}, "mean_linear_expansion_by_temperature_1e-6_per_K": {"100 K": 5.1, "200 K": 8.2, "300 K": 9.3, "400 K": 9.7, "500 K": 10.0, "700 K": 10.2, "1000 K": 10.3, "1300 K": 10.3}, "mean_linear_expansion_from_300_to_1000_K_1e-6_per_K": 10.0, "fully_quasi_harmonic_expansion_at_300_K_1e-6_per_K": 10.0, "mean_gruneisen_parameter_at_300_K": 0.42, "mean_frequency_by_third_of_the_modes_cm-1": {"lowest": 94, "middle": 238, "highest": 335}, "gruneisen_parameter_by_third_of_the_modes": {"lowest": 0.4, "middle": 0.4, "highest": 0.4}, "part_of_mean_expansion_by_third_of_the_modes_1e-6_per_K": {"lowest": 3.4, "middle": 3.0, "highest": 2.9}, "thermal_pressure_at_300_K_MPa_per_K": 0.72, "zero_point_swelling_percent_of_volume": 0.49, "volume_at_300_K_Å3_per_atom": 21.75, "density_at_300_K_g_per_cm3": 3.89, "static_bulk_modulus_GPa": 27, "bulk_modulus_at_0_K_GPa": 26, "bulk_modulus_at_300_K_GPa": 24, "heat_capacity_at_constant_pressure_at_300_K_J_per_K_mol_atoms": 22.4, "specific_heat_at_300_K_J_per_g_K": 0.44, "calculated_wavevectors": [{"at": "Γ", "modes_as_cm-1_and_gruneisen_parameter": [[22, 8.3], [22, 8.3], [40, 8.7], [72, -0.2], [72, -0.2], [74, 0.3], [74, 0.3], [181, 0.42], [188, 1.01], [289, 0.43], [289, 0.43], [292, 0.58], [292, 0.58], [294, 0.43], [294, 0.43], [297, 0.57], [297, 0.57], [321, 0.12], [340, 0.41], [362, 0.27], [365, 0.37]]}, {"at": "A", "modes_as_cm-1_and_gruneisen_parameter": [[15, 8.1], [15, 8.1], [15, 8.1], [15, 8.1], [27, 8.4], [27, 8.4], [73, 0.1], [73, 0.1], [73, 0.1], [73, 0.1], [185, 0.73], [185, 0.73], [291, 0.47], [291, 0.47], [291, 0.47], [291, 0.47], [296, 0.54], [296, 0.54], [296, 0.54], [296, 0.54], [338, 0.32], [338, 0.32], [364, 0.33], [364, 0.33]]}, {"at": "q = (1/6, 0, 0)", "modes_as_cm-1_and_gruneisen_parameter": [[40, 1.4], [48, 3.5], [53, 0.0], [58, 1.2], [87, 0.3], [90, 0.7], [91, -0.1], [92, 0.2], [118, 0.0], [121, 0.3], [181, 0.54], [185, 0.84], [281, 0.49], [282, 0.53], [291, 0.44], [294, 0.6], [295, 0.44], [298, 0.59], [336, 0.27], [341, 0.25], [345, 0.42], [349, 0.35], [356, 0.34], [363, 0.31]]}, {"at": "q = (1/6, 0, 1/2)", "modes_as_cm-1_and_gruneisen_parameter": [[44, 2.4], [44, 2.4], [56, 0.6], [56, 0.6], [89, 0.6], [89, 0.6], [92, 0.1], [92, 0.1], [120, 0.2], [120, 0.2], [183, 0.69], [183, 0.69], [281, 0.51], [281, 0.51], [292, 0.48], [292, 0.48], [297, 0.56], [297, 0.56], [337, 0.27], [337, 0.27], [349, 0.38], [349, 0.38], [358, 0.31], [358, 0.31]]}, {"at": "q = (1/3, 0, 0)", "modes_as_cm-1_and_gruneisen_parameter": [[74, -0.1], [79, 0.8], [80, -0.1], [83, 0.5], [108, -0.1], [111, -0.1], [112, 0.1], [115, 0.8], [159, 0.0], [164, 0.3], [204, 0.33], [209, 0.62], [290, 0.44], [292, 0.54], [294, 0.46], [297, 0.63], [298, 0.46], [301, 0.62], [320, 0.3], [326, 0.45], [341, 0.38], [346, 0.48], [371, 0.38], [371, 0.37]]}, {"at": "q = (1/3, 0, 1/2)", "modes_as_cm-1_and_gruneisen_parameter": [[77, 0.3], [77, 0.3], [82, 0.2], [82, 0.2], [111, 0.4], [111, 0.4], [112, 0.0], [112, 0.0], [162, 0.2], [162, 0.2], [207, 0.47], [207, 0.47], [291, 0.5], [291, 0.5], [295, 0.49], [295, 0.49], [300, 0.6], [300, 0.6], [323, 0.36], [323, 0.36], [344, 0.44], [344, 0.44], [371, 0.38], [371, 0.38]]}, {"at": "M", "modes_as_cm-1_and_gruneisen_parameter": [[87, -0.2], [89, -0.1], [89, 0.3], [90, 0.2], [103, 0.3], [105, 0.5], [117, -0.1], [118, 0.0], [172, 0.1], [174, 0.25], [224, 0.29], [225, 0.39], [295, 0.47], [299, 0.65], [300, 0.47], [303, 0.64], [304, 0.39], [305, 0.43], [312, 0.42], [313, 0.47], [341, 0.52], [341, 0.48], [375, 0.4], [375, 0.4]]}, {"at": "L", "modes_as_cm-1_and_gruneisen_parameter": [[88, 0.1], [88, 0.1], [89, -0.1], [89, -0.1], [105, 0.5], [105, 0.5], [118, -0.1], [118, -0.1], [173, 0.17], [173, 0.17], [225, 0.34], [225, 0.34], [296, 0.5], [296, 0.5], [302, 0.61], [302, 0.61], [305, 0.44], [305, 0.44], [312, 0.42], [312, 0.42], [341, 0.51], [341, 0.51], [375, 0.4], [375, 0.4]]}, {"at": "q = (1/6, 1/6, 0)", "modes_as_cm-1_and_gruneisen_parameter": [[67, 0.5], [69, 0.7], [93, 0.1], [94, 0.4], [102, -0.1], [109, 0.8], [119, 0.1], [119, 0.1], [147, -0.1], [152, 0.3], [194, 0.53], [194, 0.58], [282, 0.53], [282, 0.5], [298, 0.48], [301, 0.6], [303, 0.5], [304, 0.56], [332, 0.27], [337, 0.43], [340, 0.34], [346, 0.46], [362, 0.36], [365, 0.38]]}, {"at": "q = (1/6, 1/6, 1/2)", "modes_as_cm-1_and_gruneisen_parameter": [[68, 0.5], [68, 0.5], [94, 0.3], [94, 0.3], [106, 0.4], [106, 0.4], [119, 0.1], [119, 0.1], [150, 0.2], [150, 0.2], [194, 0.56], [194, 0.56], [282, 0.52], [282, 0.52], [299, 0.52], [299, 0.52], [303, 0.55], [303, 0.55], [334, 0.32], [334, 0.32], [344, 0.43], [344, 0.43], [363, 0.37], [363, 0.37]]}, {"at": "q = (1/3, 1/6, 0)", "modes_as_cm-1_and_gruneisen_parameter": [[86, -0.1], [88, 0.2], [90, 0.0], [95, 0.7], [118, 0.1], [120, 0.3], [136, 0.1], [136, 0.1], [167, 0.1], [170, 0.24], [215, 0.36], [217, 0.44], [292, 0.47], [293, 0.49], [306, 0.43], [307, 0.48], [307, 0.48], [309, 0.59], [322, 0.45], [324, 0.52], [339, 0.45], [341, 0.51], [367, 0.4], [368, 0.42]]}, {"at": "q = (1/3, 1/6, 1/2)", "modes_as_cm-1_and_gruneisen_parameter": [[87, -0.1], [87, -0.1], [93, 0.5], [93, 0.5], [119, 0.2], [119, 0.2], [136, 0.1], [136, 0.1], [168, 0.2], [168, 0.2], [216, 0.4], [216, 0.4], [292, 0.48], [292, 0.48], [307, 0.46], [307, 0.46], [308, 0.53], [308, 0.53], [323, 0.48], [323, 0.48], [340, 0.49], [340, 0.49], [367, 0.41], [367, 0.41]]}, {"at": "K", "modes_as_cm-1_and_gruneisen_parameter": [[85, 0.4], [85, 0.4], [89, -0.3], [93, 0.2], [136, 0.2], [136, 0.2], [156, 0.1], [156, 0.1], [166, 0.1], [166, 0.1], [217, 0.27], [222, 0.49], [294, 0.45], [294, 0.45], [300, 0.44], [300, 0.44], [311, 0.47], [315, 0.66], [337, 0.5], [337, 0.5], [339, 0.51], [339, 0.51], [358, 0.38], [359, 0.44]]}, {"at": "H", "modes_as_cm-1_and_gruneisen_parameter": [[85, 0.4], [85, 0.4], [91, -0.1], [91, -0.1], [136, 0.2], [136, 0.2], [156, 0.1], [156, 0.1], [166, 0.1], [166, 0.1], [219, 0.38], [219, 0.38], [294, 0.45], [294, 0.45], [300, 0.44], [300, 0.44], [313, 0.57], [313, 0.57], [337, 0.5], [337, 0.5], [339, 0.51], [339, 0.51], [359, 0.41], [359, 0.41]]}]}, "measured": ["Measured: bulk modulus 37 GPa.", "Measured: density 3.86 g/cm³ (hexagonal (lamellar)).", "Measured: density 3.86 g/cm³ (298 K).", "Measured: heat capacity 10.998 cal/(mol K) (298 K).", "Measured: heat capacity 46 J/(mol K) (298.15 K).", "Measured: volume 21.57 Å³/atom (diffraction)."], "ground_state": {"method": "r²SCAN+rVV10", "program": "dft", "energy_above_hull_meV_per_atom": 0, "magnetic_order": "none"}, "notes_on_the_results": {"notes": ["The phonons are frozen waves at the 14 distinct wavevectors of a superlattice 21.5 Å across, in supercells of up to 48 atoms, with the crystal pulled and pushed by up to 0.8%. The modes that bend and part the layers lie in a small part of the zone, so our own scripts interpolate the force constants to a dense mesh, leaving out the long-range field of any polar mode. A superlattice 10.7 Å across was passed over, since it differs too much from the next.", "As a check, a set that samples the zone more coarsely (the 4 distinct wavevectors of a superlattice 14.3 Å across, in supercells of up to 32 atoms) gives a mean coefficient of 9.4 × 10⁻⁶/K and a mean Grüneisen parameter of 0.42. Along an axis the two sets' coefficients differ by up to 0.4 × 10⁻⁶/K.", "In the coarser set of wavevectors, the Grüneisen parameters of the groups of modes differ by up to 0.01, and their mean frequencies by up to 1%.", "Modes with a negative Grüneisen parameter cancel 1% of what the rest adds to the mean coefficient. In the coarser set that share is 1%.", "In DFT the crystal has no imaginary mode at the wavevectors that were calculated for these numbers, at the volume that it has at rest. It is stable throughout the zone in the learned potentials PET-OMAD and PET-MAD, on structures that the potentials relaxed and DFT didn't.", "A separate calculation of its harmonic spectrum, by frozen waves, found no imaginary mode at its own wavevectors."]}, "run_times": {"this_property": ["The learned potential PET-OMAD, relaxation, and quasi-harmonic phonons in supercells (8-atom unit cell): 1.9 min on 4 vCPUs (AMD EPYC).", "The learned potential PET-MAD, relaxation, and quasi-harmonic phonons in supercells (8-atom unit cell): 2.1 min on 4 vCPUs (AMD EPYC).", "The learned potential PET-OMat, relaxation (8 atoms): 11 s on 4 vCPUs (AMD EPYC).", "r²SCAN+rVV10 single point, 30 runs (8 atoms): from 5 s (162 k-points) to 29 s (144 k-points) on 4 vCPUs (AMD EPYC), summing to 6.6 min.", "r²SCAN+rVV10 single point, 236 runs: from 9 s (16 atoms, 81 k-points) to 1.9 min (48 atoms, 30 k-points) on 16 vCPUs, summing to 2.2 h.", "Together these used 36 vCPU-hours."]}}